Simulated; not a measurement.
{"formula": "Hf6PdGe2", "space_group": "P-62m", "property": "electric field gradients and quadrupole couplings", "method": {"name": "r²SCAN", "program": "our DFT code", "known_error": "In our tests on 74 crystals, 83 quadrupole couplings of various elements lay typically 10% from the measured ones, and within 25% four times in five, though small ones can be far off."}, "notes": ["The gradients are for atoms at rest. Vzz is the tensor's principal value of largest size. A coupling is the size of eQVzz/h, for the isotope's tabulated quadrupole moment Q (Stone, IAEA, INDC(NDS)-0833, 2021). A site's number counts its element's sites in the structure's order.", "Spin–orbit coupling is left out, which can move the gradients at and beside Hf. In our tests it moved some heavy elements' by next to nothing, and Bi's in Bi₂Se₃ by over half.", "The gradient at Pd is what is left of large parts that cancel. In our repeats of gradients over 0.3 × 10²¹ V/m² that passed our other checks, our DFT code's and VASP's sizes differed by over a quarter at 3 of 36 sites of Pd and 12 of 55 of Pt."], "caution": "Some of these results are doubtful; see the notes after them.", "values": {"sites": {"Hf1": {"Vzz_1e21_V_per_m2": 11.8, "asymmetry": 0.54, "isotope": "177Hf", "quadrupole_coupling_size_MHz": 965, "highest_NQR_line_MHz": 201}, "Hf2": {"Vzz_1e21_V_per_m2": -9.13, "asymmetry": 0.14, "isotope": "177Hf", "quadrupole_coupling_size_MHz": 744, "highest_NQR_line_MHz": 159}, "Pd": {"Vzz_1e21_V_per_m2": 19.5, "asymmetry": 0.0, "isotope": "105Pd", "quadrupole_coupling_size_MHz": 311, "highest_NQR_line_MHz": 93.2}, "Ge": {"Vzz_1e21_V_per_m2": 4.27, "asymmetry": 0.0, "Vzz_axis": "along c", "isotope": "73Ge", "quadrupole_coupling_size_MHz": 20.2, "highest_NQR_line_MHz": 3.37}}}, "structure": {"cell": {"a": 7.57, "c": 3.549}, "sites": [["Hf", "3f", 0.4072, 0, 0], ["Hf", "3g", 0.7375, 0, 0.5], ["Pd", "1a", 0, 0, 0], ["Ge", "2d", "1/3", "2/3", 0.5]], "relaxed_in": "r²SCAN", "starting_structure": "a guess, made by putting other elements into a structure that a learned potential had relaxed, and scaling its cell"}, "ground_state": {"method": "r²SCAN", "program": "our DFT code", "energy_above_hull_meV_per_atom": 89, "magnetic_order": "none"}, "notes_on_the_results": {"notes": ["By Löwdin's projections, Ge's p orbital along the axis of Vzz holds 1.00 electrons, and the two across it 1.10 each on average. These counts move charge from anions to cations, so they compare only between sites with like neighbours, and to about 0.03 electron. In our tests an imbalance of under 0.2 electron followed the gradient poorly.", "At Hf1, Hf2 and Pd, a coarser mesh of k-points may change the gradient by up to a quarter, or by 0.04 × 10²¹ V/m² where it is small."]}, "run_times": {"this_property": ["Our DFT code, r²SCAN single point with electric field gradients (9 atoms, 2,783 k-points): 62 s on 16 vCPUs (Intel Xeon).", "Our DFT code, r²SCAN single point with electric field gradients (9 atoms, 1,458 k-points): 1.8 min on 4 vCPUs (Intel Xeon).", "Our DFT code, r²SCAN single point (9 atoms, 686 k-points): 88 s on 4 vCPUs (Intel Xeon).", "Together these used 29 vCPU-minutes."]}}